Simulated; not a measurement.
{"series": "Ions by the loss of NCO from Zn(NCO)X, in the gas", "what_changes": "the ligand X", "about": "These values are gathered from the members' own records, and the series may have further members that aren't given here. A pair of members is compared in the methods that have both. The methods disagree on it if two put it in opposite orders, each by more than any stated margin, and it's otherwise too close to tell if one is within that margin. Signs are counted likewise. A percentage is null where the mean size is within the margin. Agreement between methods doesn't show that they're right.", "quantities": [{"quantity": "the threshold at 0 K of dissociative attachment, with the electron on what is lost, in eV", "methods_and_checks": ["A threshold is the least energy that an electron has to bring for the parts at rest, with no barrier or resonance calculated, and a negative one means that the step gives out energy. Single points in PySCF, in a triple-zeta basis with diffuse functions (quadruple zeta for CCSD(T)), on ωB97X-D3(BJ) structures, with a shared spin–orbit shift and, unless the value is vertical, zero-point energy. A member may never have been made. Each ion has the lowest form that any start reached. Other isomers weren't searched for, and may lie lower. Thresholds of attachment aren't checked against measurements."], "members": [{"member": "e⁻ + ZnMe(NCO) → ZnMe + NCO⁻ (X = Me)", "ωB97M-V": 1.12, "PBE0-D3(BJ)": 1.11, "r²SCAN-D4": 1.11, "B2GP-PLYP-D3(BJ)": 1.12, "CCSD(T)": 1.19}, {"member": "e⁻ + ZnEt(NCO) → ZnEt + NCO⁻ (X = Et)", "ωB97M-V": 1.07, "PBE0-D3(BJ)": 1.06, "r²SCAN-D4": 1.05, "B2GP-PLYP-D3(BJ)": 1.06, "CCSD(T)": 1.13}, {"member": "e⁻ + Zn(NCO)2 → Zn(NCO) + NCO⁻ (X = NCO, isocyanato)", "ωB97M-V": 0.91, "PBE0-D3(BJ)": 0.91, "r²SCAN-D4": 0.9, "B2GP-PLYP-D3(BJ)": 0.89, "CCSD(T)": 1.01}], "agreement": {"margin": 0.05, "all methods": {"on_each_member's_sign": {"agree": 3, "disagree": 0}, "on_each_pair's_order": {"agree": 2, "disagree": 0, "too_close_to_tell": 1}}, "PBE0-D3(BJ) against ωB97M-V": {"on_each_member's_sign": {"agree": 3, "disagree": 0}, "on_each_pair's_order": {"agree": 2, "disagree": 0, "too_close_to_tell": 1}, "mean_difference": -0.00667, "mean_absolute_difference_as_percent_of_the_mean_size": 0.6, "mean_absolute_difference_in_changes_between_members_as_percent_of_their_mean_size": 4.8}, "r²SCAN-D4 against ωB97M-V": {"on_each_member's_sign": {"agree": 3, "disagree": 0}, "on_each_pair's_order": {"agree": 2, "disagree": 0, "too_close_to_tell": 1}, "mean_difference": -0.0133, "mean_absolute_difference_as_percent_of_the_mean_size": 1.3, "mean_absolute_difference_in_changes_between_members_as_percent_of_their_mean_size": 4.8}, "B2GP-PLYP-D3(BJ) against ωB97M-V": {"on_each_member's_sign": {"agree": 3, "disagree": 0}, "on_each_pair's_order": {"agree": 2, "disagree": 0, "too_close_to_tell": 1}, "mean_difference": -0.01, "mean_absolute_difference_as_percent_of_the_mean_size": 1.0, "mean_absolute_difference_in_changes_between_members_as_percent_of_their_mean_size": 9.5}, "CCSD(T) against ωB97M-V": {"on_each_member's_sign": {"agree": 3, "disagree": 0}, "on_each_pair's_order": {"agree": 2, "disagree": 0, "too_close_to_tell": 1}, "mean_difference": 0.0767, "mean_absolute_difference_as_percent_of_the_mean_size": 7.4, "mean_absolute_difference_in_changes_between_members_as_percent_of_their_mean_size": 19.0}}}, {"quantity": "the threshold at 0 K of dissociative ionisation, in eV", "methods_and_checks": ["A threshold is the least energy that an electron has to bring for the parts at rest, with no barrier or resonance calculated, and a negative one means that the step gives out energy. Single points in PySCF, in a triple-zeta basis with diffuse functions (quadruple zeta for CCSD(T)), on ωB97X-D3(BJ) structures, with a shared spin–orbit shift and, unless the value is vertical, zero-point energy. A member may never have been made. Each ion has the lowest form that any start reached. Other isomers weren't searched for, and may lie lower. The check that follows covers only the members that are marked as within it. On 16 measured thresholds of dissociative ionisation (of halomethanes, three hydrides and three carbonyls), ωB97M-V is off by a mean of 0.25 eV (2.1%), which passes the limit of 3% that was set beforehand, as do its trends."], "members": [{"member": "e⁻ + ZnMe(NCO) → ZnMe⁺ + NCO + 2 e⁻ (X = Me)", "ωB97M-V": 11.85, "PBE0-D3(BJ)": 11.83, "r²SCAN-D4": 11.91, "B2GP-PLYP-D3(BJ)": 11.95, "CCSD(T)": 12.01}, {"member": "e⁻ + ZnEt(NCO) → ZnEt⁺ + NCO + 2 e⁻ (X = Et)", "ωB97M-V": 11.53, "PBE0-D3(BJ)": 11.45, "r²SCAN-D4": 11.5, "B2GP-PLYP-D3(BJ)": 11.59, "CCSD(T)": 11.68}, {"member": "e⁻ + Zn(NCO)2 → Zn(NCO)⁺ + NCO + 2 e⁻ (X = NCO, isocyanato)", "ωB97M-V": 13.26, "PBE0-D3(BJ)": 13.25, "r²SCAN-D4": 13.28, "B2GP-PLYP-D3(BJ)": 13.39, "CCSD(T)": 13.46}], "agreement": {"margin": 0.05, "all methods": {"on_each_member's_sign": {"agree": 3, "disagree": 0}, "on_each_pair's_order": {"agree": 3, "disagree": 0}}, "PBE0-D3(BJ) against ωB97M-V": {"on_each_member's_sign": {"agree": 3, "disagree": 0}, "on_each_pair's_order": {"agree": 3, "disagree": 0}, "mean_difference": -0.0367, "mean_absolute_difference_as_percent_of_the_mean_size": 0.3, "mean_absolute_difference_in_changes_between_members_as_percent_of_their_mean_size": 4.0}, "r²SCAN-D4 against ωB97M-V": {"on_each_member's_sign": {"agree": 3, "disagree": 0}, "on_each_pair's_order": {"agree": 3, "disagree": 0}, "mean_difference": 0.0167, "mean_absolute_difference_as_percent_of_the_mean_size": 0.3, "mean_absolute_difference_in_changes_between_members_as_percent_of_their_mean_size": 5.2}, "B2GP-PLYP-D3(BJ) against ωB97M-V": {"on_each_member's_sign": {"agree": 3, "disagree": 0}, "on_each_pair's_order": {"agree": 3, "disagree": 0}, "mean_difference": 0.0967, "mean_absolute_difference_as_percent_of_the_mean_size": 0.8, "mean_absolute_difference_in_changes_between_members_as_percent_of_their_mean_size": 4.0}, "CCSD(T) against ωB97M-V": {"on_each_member's_sign": {"agree": 3, "disagree": 0}, "on_each_pair's_order": {"agree": 3, "disagree": 0}, "mean_difference": 0.17, "mean_absolute_difference_as_percent_of_the_mean_size": 1.4, "mean_absolute_difference_in_changes_between_members_as_percent_of_their_mean_size": 2.9}}}, {"quantity": "the threshold at 0 K of dissociative attachment, with the electron on what remains, in eV", "methods_and_checks": ["A threshold is the least energy that an electron has to bring for the parts at rest, with no barrier or resonance calculated, and a negative one means that the step gives out energy. Single points in PySCF, in a triple-zeta basis with diffuse functions (quadruple zeta for CCSD(T)), on ωB97X-D3(BJ) structures, with a shared spin–orbit shift and, unless the value is vertical, zero-point energy. A member may never have been made. Each ion has the lowest form that any start reached. Other isomers weren't searched for, and may lie lower. Thresholds of attachment aren't checked against measurements."], "members": [{"member": "e⁻ + ZnMe(NCO) → ZnMe⁻ + NCO (X = Me)", "ωB97M-V": 3.79, "PBE0-D3(BJ)": 3.78, "r²SCAN-D4": 3.74, "B2GP-PLYP-D3(BJ)": 3.95, "CCSD(T)": 3.92}, {"member": "e⁻ + ZnEt(NCO) → ZnEt⁻ + NCO (X = Et)", "ωB97M-V": 3.77, "PBE0-D3(BJ)": 3.77, "r²SCAN-D4": 3.72, "B2GP-PLYP-D3(BJ)": 3.94, "CCSD(T)": 3.89}, {"member": "e⁻ + Zn(NCO)2 → Zn(NCO)⁻ + NCO (X = NCO, isocyanato)", "ωB97M-V": 2.13, "PBE0-D3(BJ)": 2.16, "r²SCAN-D4": 2.11, "B2GP-PLYP-D3(BJ)": 2.28, "CCSD(T)": 2.31}], "agreement": {"margin": 0.05, "all methods": {"on_each_member's_sign": {"agree": 3, "disagree": 0}, "on_each_pair's_order": {"agree": 2, "disagree": 0, "too_close_to_tell": 1}}, "PBE0-D3(BJ) against ωB97M-V": {"on_each_member's_sign": {"agree": 3, "disagree": 0}, "on_each_pair's_order": {"agree": 2, "disagree": 0, "too_close_to_tell": 1}, "mean_difference": 0.00667, "mean_absolute_difference_as_percent_of_the_mean_size": 0.4, "mean_absolute_difference_in_changes_between_members_as_percent_of_their_mean_size": 2.4}, "r²SCAN-D4 against ωB97M-V": {"on_each_member's_sign": {"agree": 3, "disagree": 0}, "on_each_pair's_order": {"agree": 2, "disagree": 0, "too_close_to_tell": 1}, "mean_difference": -0.04, "mean_absolute_difference_as_percent_of_the_mean_size": 1.2, "mean_absolute_difference_in_changes_between_members_as_percent_of_their_mean_size": 1.8}, "B2GP-PLYP-D3(BJ) against ωB97M-V": {"on_each_member's_sign": {"agree": 3, "disagree": 0}, "on_each_pair's_order": {"agree": 2, "disagree": 0, "too_close_to_tell": 1}, "mean_difference": 0.16, "mean_absolute_difference_as_percent_of_the_mean_size": 5.0, "mean_absolute_difference_in_changes_between_members_as_percent_of_their_mean_size": 1.2}, "CCSD(T) against ωB97M-V": {"on_each_member's_sign": {"agree": 3, "disagree": 0}, "on_each_pair's_order": {"agree": 2, "disagree": 0, "too_close_to_tell": 1}, "mean_difference": 0.143, "mean_absolute_difference_as_percent_of_the_mean_size": 4.4, "mean_absolute_difference_in_changes_between_members_as_percent_of_their_mean_size": 3.6}}}]}